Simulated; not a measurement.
{"formula": "YPt4Ag", "space_group": "F-43m", "property": "orbital make-up of the electronic states", "method": {"name": "r²SCAN, with Löwdin's projections of the states", "program": "our DFT code", "known_error": "In our tests on 61 crystals, our DFT code and VASP agreed within 0.05 eV on a centre and 1 point on a share nine times in ten, but another choice of orbitals often changes a share by 10 to 60% of itself, and typically moves a centre by 0.1 eV, or by 0.3 for an early metal's d and 0.7 for a metal's p."}, "notes": ["Our DFT code projects the states on free atoms' orbitals, made orthogonal by Löwdin's method, and our own script averages over energy, so counts and shares are approximate.", "A shell's centre is the mean energy of the middle 80% of its filled states, over all its element's atoms, and its marks are the means around their 10% and 90% points. Its count includes its share of the bonds, so a formally empty shell has one too.", "Energies are from the Fermi level, and states are counted down to −12 eV, or −17 for Y 4d. A shell may have gaps between its marks, so its centre is a mean and needn't be a level. Weight in a distant band can pull a mark far out, and the centre too.", "Densities of states are of both spins, and are converged to about 5%, except beside narrow peaks and in dips. Those at the Fermi level are averaged over about 0.1 eV, so beside a steep edge they take in its tail.", "The rest of the states lies in shells that aren't named, such as most elements' outer s, or in no orbital, as between the atoms. Most metals' empty p shells aren't projected on, so their neighbours' counts and shares take in part of that weight.", "The d shell of Y is wide enough to take in part of the neighbours' states, so its weight in the filled states and at the Fermi level can be too high.", "These states are calculated without spin–orbit coupling, which would split Pt 5d."], "structure": {"cell": {"a": 7.523}, "sites": [["Y", "4a", 0, 0, 0], ["Pt", "16e", 0.6245, 0.6245, 0.6245], ["Ag", "4c", 0.25, 0.25, 0.25]], "relaxed_in": "r²SCAN", "starting_structure": "a calculated one from the Alexandria database"}, "values": {"filled_shells": {"Y 4d": {"electrons_per_atom": 2.1, "centre_eV": -2.93, "lower_mark_eV": -5.8, "upper_mark_eV": -0.3}, "Pt 5d": {"electrons_per_atom": 9.0, "centre_eV": -3.29, "lower_mark_eV": -5.7, "upper_mark_eV": -1.1}, "Ag 4d": {"electrons_per_atom": 9.8, "centre_eV": -4.27, "lower_mark_eV": -5.3, "upper_mark_eV": -2.6}}, "states_at_the_fermi_level_per_eV_per_atom": 0.79, "mean_states_per_eV_per_atom_in_ranges_from_the_fermi_level": {"−1.5 to 0 eV": 0.87, "−0.3 to 0 eV": 0.79, "0 to 0.3 eV": 0.46, "0 to 1.5 eV": 0.37}, "shares_at_the_fermi_level_percent": {"Pt 5d": 61, "Y 4d": 15, "Ag 4d": 1, "the rest": 24}, "states_at_the_fermi_level_per_eV_per_atom_of_its_element": {"Y 4d": 0.7, "Pt 5d": 0.72, "Ag 4d": 0.027}}, "ground_state": {"method": "r²SCAN", "program": "our DFT code", "energy_above_hull_meV_per_atom": 0, "magnetic_order": "none"}, "notes_on_the_results": {"notes": ["Within 1.5 eV of the Fermi level the density of states, per eV and atom and averaged over about 0.1 eV, is highest (2.41) at the lower end of that range. Within 1.5 eV of the Fermi level it is lowest (0.25) at +1.05 eV."]}, "run_times": {"this_property": ["Our DFT code, r²SCAN single point with density of states (6 atoms, 8×8×8 k-mesh, 15×15×15 k-mesh for the density of states): 25 s on 4 vCPUs (AMD EPYC)."]}}